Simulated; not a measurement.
{"material": "amorphous SiO₂/largely crystalline HfO₂ with an oxide layer of 50% Sm and 50% Ti", "family": "dipole layers between amorphous silica and largely crystalline hafnia", "design": {"dopant": "Ti", "codopant": "Sm", "share": 50}, "added_cations_1e14_per_cm2": {"Sm": 3.63, "Ti": 3.63}, "method": "Learned potentials made this structure. NEP89 quenched the two films, and PET-MAD relaxed them, and then, with every mass set to 25 u, melted the middle of the stack at 5000 K, held it at 3200 K for 4.5 ps, cooled it to 1400 K in 9 ps and then to 100 K, and relaxed it. r²SCAN in our DFT code at 500 eV (PAW, Γ point, dipole correction) then relaxed it for up to 12 steps, towards 0.12 eV/Å. Atoms tagged 0 stayed where the potentials put them, and those tagged 2 moved as one body. The undoped stacks' and crystalline oxides' values were calculated beforehand in our DFT code, with the same PAW files. A threshold shift is the vacuum step of a blank, which is the same stack with a layer of HfO₂, less this stack's. The learned potential is poor for open 4f shells, so it melted Y in place of Sm, and only the DFT relaxation tells the two apart. There Sm is trivalent, with its 4f electrons held in the core, so their levels are left out of the gap.", "check_against_measurements": "This method missed its check: for six elements, differences between mean shifts were 0.32 V off, where 0.25 was allowed and predicting no change gives 0.44. That supports a large change's direction, and not its size. The other quantities are unchecked. No measured shift was compared for Sm. Measured with Ti alone, in other stacks: about +0.25 V for 1 nm of its oxide (Maeng et al., Applied Physics Letters 96, 082905, 2010).", "limits": "There is no silicon channel, gate metal or fixed charge, and the layer was put at the interface by hand. The potentials have no explicit long-range electrostatics. PET-MAD's energies favour large dipoles more than r²SCAN's do, so it probably exaggerates differences between layers. The slab's free faces can set its gap. The melt's height is fixed by an assumed volume for each oxide, which the added thickness mostly repeats.", "note": "This is one small glass. Its step scatters from glass to glass by 0.6 to 1.2 V, depending on the layer, so only the mean of many is a prediction. A state's shares are as our DFT code divides it among the atoms, and another division would give other shares.", "caution": "Some of these results are doubtful; see the notes after them.", "zero_of_the_shifts": "The blank only adds HfO₂ to HfO₂, which should shift nothing, yet its vacuum step lies 0.26 ± 0.05 V from that of the stack with no layer, for an unknown cause. So the zero of these shifts is unsure by about that much, and those from the blank were mostly more negative than the measured ones. This layer's mean shift is negative from the blank and positive from the stack with no layer, so the calculation doesn't show which way it moves a threshold.", "threshold_shift_of_all_cells_V": {"mean": -0.202, "standard_error": 0.065, "cells": 126, "mean_from_the_stack_with_no_layer": 0.062}, "r2SCAN": {"vacuum_step_hafnia_less_silica_eV": -2.816, "slab_gap_eV": 2.68, "highest_filled_state_shares": {"O": 0.92, "Si": 0.03, "Hf": 0.0, "Ti": 0.0, "Sm": 0.04}, "lowest_empty_state_shares": {"O": 0.21, "Si": 0.0, "Hf": 0.05, "Ti": 0.73, "Sm": 0.01}, "threshold_shift_V": 1.224, "largest_force_left_eV_per_angstrom": 1.152, "dopants": {"Sm": {"effective_coordination_number": 5.41, "oxygen_bond_angstrom": 2.293, "share_of_its_oxygens_on_Si": 0.17, "share_of_its_oxygens_on_Hf": 0.78}, "Ti": {"effective_coordination_number": 4.58, "oxygen_bond_angstrom": 1.884, "share_of_its_oxygens_on_Si": 0.24, "share_of_its_oxygens_on_Hf": 0.59}}, "Si_O_Si_bridges": 42, "oxygens_on_one_Si": 12, "O_O_bonds": 0}, "structure_from_the_learned_potentials": {"cell_angstrom": [10.5, 10.5, 29.0], "elements": "O O O Si O Si O Si O O O Si Si O Si O Si O O Si O O O Si Si O O O Si Si O Si O Si O Si O Si O Si O O Si O Si O O O O Si O O O O O O O O O O Si O Si O Si O O O O O Si O O O O O Hf O Hf Hf Hf Hf O O O O Hf O O Hf O O Hf O O Hf O O Hf O O O Hf O O O O Hf O Hf Hf O O O Hf O Hf O Hf O Hf O O Hf O O O O O O O O O O Hf Hf O Hf O Hf O O Hf O O O Ti Ti O Ti Ti O O Sm O O Sm O Sm O O O O Sm O O", "tags": "0001011001011100000101101101110001101010100110110100101011000011010100011111211122112121222222122211211121212212221112121112222121121121221221121111111111111111111111", "positions_angstrom": [[5.747, 2.725, 7.708], [1.735, 3.892, 5.739], [0.318, 4.396, 7.886], [6.17, 3.21, 9.165], [6.294, 5.914, 7.568], [3.681, 3.998, 10.668], [0.606, 5.443, 12.628], [0.259, 4.372, 6.259], [9.318, 0.576, 5.478], [6.79, 6.048, 12.501], [5.131, 6.697, 5.472], [1.761, 8.842, 14.245], [0.896, 4.865, 9.34], [9.896, 6.699, 14.529], [8.843, 1.992, 6.138], [10.344, 5.91, 5.855], [7.461, 5.685, 8.67], [9.013, 8.357, 6.118], [1.593, 8.544, 7.842], [5.576, 9.08, 11.646], [6.5, 4.325, 5.517], [5.342, 8.887, 10.057], [10.061, 10.456, 12.675], [5.953, 2.95, 6.119], [1.356, 8.071, 9.401], [7.129, 8.599, 11.804], [3.918, 0.04, 8.705], [10.321, 4.324, 10.415], [0.058, 4.035, 12.009], [4.076, 8.919, 9.072], [9.634, 3.344, 5.648], [9.035, 6.769, 6.32], [1.346, 0.962, 8.51], [10.444, 6.853, 12.992], [2.346, 4.198, 9.779], [6.416, 5.857, 5.939], [0.253, 8.861, 10.292], [2.049, 9.017, 6.359], [6.323, 1.954, 10.175], [10.226, 0.905, 8.541], [7.377, 6.538, 10.044], [4.352, 7.884, 7.811], [3.193, 3.701, 6.468], [1.032, 6.482, 9.385], [7.659, 7.066, 11.559], [0.735, 9.336, 5.502], [1.738, 0.25, 11.229], [3.811, 5.094, 11.835], [9.304, 1.963, 7.707], [5.514, 1.758, 11.566], [8.743, 6.346, 7.892], [9.842, 10.011, 7.814], [9.119, 3.586, 12.642], [4.4, 3.028, 5.554], [5.314, 0.189, 11.981], [3.531, 5.275, 6.948], [4.99, 4.173, 9.722], [2.859, 8.323, 9.965], [7.236, 1.981, 5.803], [2.794, 10.474, 6.467], [9.833, 9.723, 6.214], [7.792, 6.409, 5.364], [0.222, 10.318, 11.129], [6.218, 2.586, 12.75], [3.943, 6.858, 6.575], [9.843, 0.802, 10.116], [7.516, 4.09, 8.987], [1.145, 7.971, 12.973], [2.828, 7.73, 5.761], [3.059, 2.506, 7.59], [2.815, 0.906, 7.819], [4.713, 8.059, 12.579], [9.12, 2.961, 19.992], [3.556, 7.719, 17.904], [1.954, 5.552, 19.358], [0.399, 9.254, 15.082], [0.431, 5.607, 23.205], [9.401, 0.491, 19.364], [7.614, 6.743, 19.488], [0.442, 1.919, 19.515], [2.182, 8.271, 22.101], [7.43, 5.608, 23.205], [5.88, 10.295, 15.899], [7.914, 2.717, 17.719], [7.432, 6.86, 21.622], [5.65, 2.42, 19.822], [9.18, 8.271, 22.104], [7.372, 5.134, 18.31], [7.429, 4.136, 21.818], [5.678, 3.02, 22.107], [0.43, 9.386, 21.818], [9.179, 4.46, 23.633], [7.432, 0.355, 23.211], [7.428, 1.609, 21.63], [9.971, 5.708, 17.455], [0.431, 0.354, 23.212], [5.685, 9.708, 23.633], [2.18, 4.458, 23.635], [3.743, 6.403, 16.217], [1.794, 5.321, 16.13], [7.433, 9.388, 21.814], [2.813, 10.142, 16.574], [2.392, 9.375, 18.286], [8.124, 1.429, 14.636], [5.675, 1.652, 23.584], [7.464, 4.226, 14.931], [2.179, 6.9, 23.573], [0.477, 6.836, 16.11], [5.68, 6.903, 23.575], [3.929, 5.607, 23.203], [7.542, 1.687, 19.404], [3.927, 4.134, 21.815], [9.178, 9.706, 23.636], [9.182, 1.65, 23.584], [4.098, 1.013, 15.944], [0.45, 8.24, 17.851], [4.931, 6.135, 13.033], [2.178, 1.648, 23.586], [0.422, 6.744, 19.497], [5.678, 4.462, 23.629], [3.773, 1.637, 19.385], [4.56, 5.25, 14.793], [5.478, 7.274, 16.15], [2.178, 3.017, 22.11], [0.43, 6.859, 21.62], [3.931, 6.86, 21.62], [2.183, 9.705, 23.631], [7.728, 7.992, 17.904], [9.183, 6.901, 23.577], [9.21, 8.111, 19.956], [2.16, 8.042, 20.002], [0.43, 1.607, 21.628], [5.688, 7.475, 19.748], [9.331, 5.484, 19.839], [9.178, 3.019, 22.109], [3.713, 6.44, 19.452], [3.927, 1.608, 21.628], [5.683, 8.271, 22.101], [4.239, 10.256, 18.846], [3.933, 0.355, 23.211], [3.935, 9.387, 21.817], [2.214, 2.824, 20.046], [9.079, 9.451, 18.13], [0.43, 4.134, 21.818], [9.214, 7.099, 11.977], [5.812, 2.224, 16.294], [9.896, 0.316, 14.546], [7.221, 0.977, 16.289], [3.22, 2.271, 14.786], [9.134, 4.268, 18.356], [7.758, 3.054, 13.687], [8.962, 10.384, 16.368], [4.357, 5.279, 17.874], [6.153, 4.361, 16.623], [7.148, 0.106, 18.204], [0.494, 1.616, 14.89], [5.67, 8.799, 17.626], [2.323, 7.653, 15.287], [1.666, 3.131, 16.144], [2.782, 10.008, 13.927], [1.194, 2.998, 12.335], [1.74, 0.457, 19.238], [3.985, 2.456, 11.352], [2.415, 1.397, 12.826], [0.174, 3.083, 17.886], [3.333, 2.195, 17.484]]}, "structure_after_r2SCAN": {"cell_angstrom": [10.5, 10.5, 29.0], "elements": "O O O Si O Si O Si O O O Si Si O Si O Si O O Si O O O Si Si O O O Si Si O Si O Si O Si O Si O Si O O Si O Si O O O O Si O O O O O O O O O O Si O Si O Si O O O O O Si O O O O O Hf O Hf Hf Hf Hf O O O O Hf O O Hf O O Hf O O Hf O O Hf O O O Hf O O O O Hf O Hf Hf O O O Hf O Hf O Hf O Hf O O Hf O O O O O O O O O O Hf Hf O Hf O Hf O O Hf O O O Ti Ti O Ti Ti O O Sm O O Sm O Sm O O O O Sm O O", "tags": "0001011001011100000101101101110001101010100110110100101011000011010100011111211122112121222222122211211121212212221112121112222121121121221221121111111111111111111111", "positions_angstrom": [[5.747, 2.725, 7.708], [1.735, 3.892, 5.739], [0.318, 4.396, 7.886], [6.164, 3.238, 9.152], [6.294, 5.914, 7.568], [3.771, 4.157, 10.734], [0.587, 5.362, 12.538], [0.259, 4.372, 6.259], [9.318, 0.576, 5.478], [6.814, 6.151, 12.616], [5.131, 6.697, 5.472], [1.746, 8.606, 14.14], [0.932, 4.827, 9.333], [9.732, 6.633, 14.315], [8.843, 1.992, 6.138], [10.344, 5.91, 5.855], [7.461, 5.685, 8.67], [9.013, 8.357, 6.118], [1.593, 8.544, 7.842], [5.572, 9.093, 11.608], [6.5, 4.325, 5.517], [5.329, 8.898, 10.034], [9.915, 10.146, 12.544], [5.953, 2.95, 6.119], [1.351, 8.014, 9.365], [7.136, 8.637, 11.759], [3.918, 0.04, 8.705], [10.33, 4.228, 10.35], [0.012, 3.954, 11.94], [4.058, 8.913, 9.059], [9.634, 3.344, 5.648], [9.035, 6.769, 6.32], [1.346, 0.962, 8.51], [10.389, 6.775, 12.814], [2.394, 4.255, 9.878], [6.416, 5.857, 5.939], [0.126, 8.714, 10.161], [2.049, 9.017, 6.359], [6.322, 1.961, 10.142], [10.226, 0.905, 8.541], [7.275, 6.514, 10.048], [4.352, 7.884, 7.811], [3.193, 3.701, 6.468], [1.055, 6.431, 9.359], [7.612, 7.08, 11.53], [0.735, 9.336, 5.502], [1.634, -0.04, 11.152], [3.968, 5.198, 11.935], [9.304, 1.963, 7.707], [5.514, 1.78, 11.52], [8.743, 6.346, 7.892], [9.842, 10.011, 7.814], [9.055, 3.563, 12.554], [4.4, 3.028, 5.554], [5.232, 0.215, 11.94], [3.531, 5.275, 6.948], [5.031, 4.247, 9.718], [2.842, 8.301, 9.952], [7.236, 1.981, 5.803], [2.794, 10.474, 6.467], [9.833, 9.723, 6.214], [7.792, 6.409, 5.364], [0.097, 10.12, 11.027], [6.225, 2.529, 12.741], [3.943, 6.858, 6.575], [9.806, 0.74, 10.102], [7.516, 4.09, 8.987], [1.089, 7.893, 12.8], [2.828, 7.73, 5.761], [3.059, 2.506, 7.59], [2.815, 0.906, 7.819], [4.729, 8.099, 12.562], [8.822, 2.46, 19.71], [3.262, 7.188, 17.584], [1.721, 5.062, 19.169], [0.451, 9.071, 15.018], [0.147, 5.096, 22.903], [8.996, -0.026, 19.162], [7.328, 6.32, 19.17], [0.097, 1.368, 19.169], [1.898, 7.76, 21.798], [7.146, 5.097, 22.903], [5.845, 9.701, 15.283], [7.634, 2.317, 17.514], [7.147, 6.349, 21.32], [5.404, 2.021, 19.558], [8.896, 7.76, 21.801], [7.132, 4.761, 17.977], [7.144, 3.625, 21.516], [5.393, 2.509, 21.805], [0.145, 8.875, 21.516], [8.895, 3.949, 23.33], [7.148, -0.156, 22.909], [7.144, 1.098, 21.328], [9.828, 5.375, 17.35], [0.146, -0.157, 22.91], [5.401, 9.197, 23.331], [1.896, 3.947, 23.333], [3.424, 5.814, 15.943], [1.556, 4.923, 15.898], [7.149, 8.878, 21.512], [3.298, 9.44, 16.481], [2.143, 8.941, 18.016], [8.09, 1.061, 14.365], [5.391, 1.141, 23.282], [7.542, 3.875, 14.956], [1.894, 6.389, 23.271], [0.292, 6.491, 15.9], [5.396, 6.392, 23.273], [3.645, 5.096, 22.901], [7.254, 1.187, 19.088], [3.643, 3.623, 21.513], [8.894, 9.195, 23.334], [8.898, 1.139, 23.282], [4.013, 0.441, 15.426], [0.205, 7.819, 17.582], [5.013, 6.266, 13.299], [1.894, 1.137, 23.284], [0.141, 6.226, 19.179], [5.394, 3.951, 23.327], [3.599, 1.218, 19.097], [4.447, 4.663, 14.734], [4.912, 7.062, 15.256], [1.894, 2.506, 21.808], [0.146, 6.348, 21.318], [3.646, 6.349, 21.318], [1.899, 9.194, 23.329], [7.465, 7.566, 17.568], [8.898, 6.39, 23.275], [8.951, 7.626, 19.645], [1.876, 7.604, 19.673], [0.146, 1.096, 21.326], [5.41, 7.012, 19.448], [9.012, 5.002, 19.633], [8.894, 2.508, 21.807], [3.457, 5.995, 19.182], [3.643, 1.098, 21.326], [5.399, 7.76, 21.799], [3.727, 9.799, 18.938], [3.648, -0.156, 22.909], [3.651, 8.876, 21.515], [1.909, 2.158, 19.71], [8.86, 8.969, 17.854], [0.146, 3.623, 21.516], [9.197, 7.045, 11.786], [5.699, 1.59, 15.801], [9.807, -0.015, 14.37], [7.076, 0.364, 15.839], [3.107, 1.938, 14.61], [8.841, 3.836, 18.145], [7.814, 2.813, 13.621], [8.799, 9.882, 16.088], [4.157, 4.843, 17.63], [5.855, 3.7, 16.393], [6.797, -0.315, 17.789], [0.326, 1.328, 14.742], [5.315, 8.34, 17.117], [2.122, 7.238, 15.047], [1.554, 2.654, 16.05], [2.822, 9.795, 13.948], [1.067, 2.857, 12.332], [1.087, 0.027, 18.218], [4.03, 2.552, 11.314], [2.453, 1.292, 12.536], [-0.139, 2.719, 17.694], [3.368, 1.601, 17.176]]}, "notes_on_the_results": {"known_limit": "Where our DFT code holds a lanthanide's 4f shell in the core, it uses pslibrary's PAW files with an added f projector. That projector was set by agreement with VASP, so a repeat in VASP isn't wholly independent. "}, "run_times": ["melt and quench of 2 cells with the learned potential PET-MAD, 64 runs (166 atoms): 2,433 to 7,972 s each on 4 vCPUs (AMD EPYC, Intel Xeon).", "r²SCAN relaxation in our DFT code, 128 runs (166 atoms): 126 to 1,040 s each on 16 vCPUs (AMD EPYC, Intel Xeon).", "HSE06 single point in our DFT code, 4 runs (166 atoms): 474 to 921 s each on 16 vCPUs (AMD EPYC)."]}